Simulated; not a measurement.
{"material": "amorphous SiO₂/largely crystalline HfO₂ with an oxide layer of 50% Ga and 50% V", "family": "dipole layers between amorphous silica and largely crystalline hafnia", "design": {"dopant": "V", "codopant": "Ga", "share": 50}, "added_cations_1e14_per_cm2": {"Ga": 3.63, "V": 3.63}, "method": "Learned potentials made this structure. NEP89 quenched the two films, and PET-MAD relaxed them, and then, with every mass set to 25 u, melted the middle of the stack at 5000 K, held it at 3200 K for 4.5 ps, cooled it to 1400 K in 9 ps and then to 100 K, and relaxed it. r²SCAN at 500 eV (PAW, Γ point, dipole correction) then relaxed it for up to 12 steps, towards 0.12 eV/Å. Atoms tagged 0 stayed where the potentials put them, and those tagged 2 moved as one body. The undoped stacks' and crystalline oxides' values were calculated beforehand in the DFT code, with the same PAW files. A threshold shift is the vacuum step of a blank, which is the same stack with a layer of HfO₂, less this stack's.", "check_against_measurements": "This method missed its check: for six elements, differences between mean shifts were 0.32 V off, where 0.25 was allowed and predicting no change gives 0.44. That supports a large change's direction, and not its size. The other quantities are unchecked. No measured shift was compared for Ga. No measured shift was compared for V.", "limits": "There is no silicon channel, gate metal or fixed charge, and the layer was put at the interface by hand. The potentials have no explicit long-range electrostatics. PET-MAD's energies favour large dipoles more than r²SCAN's do, so it probably exaggerates differences between layers. The slab's free faces can set its gap. The melt's height is fixed by an assumed volume for each oxide, which the added thickness mostly repeats.", "note": "This is one small glass. Its step scatters from glass to glass by 0.6 to 1.2 V, depending on the layer, so only the mean of many is a prediction. A state's shares are as the DFT code divides it among the atoms, and another division would give other shares.", "zero_of_the_shifts": "The blank only adds HfO₂ to HfO₂, which should shift nothing, yet its vacuum step lies 0.26 ± 0.05 V from that of the stack with no layer, for an unknown cause. So the zero of these shifts is unsure by about that much, and those from the blank were mostly more negative than the measured ones. This layer's mean shift is negative from the blank and positive from the stack with no layer, so the calculation doesn't show which way it moves a threshold.", "threshold_shift_of_all_cells_V": {"mean": -0.063, "standard_error": 0.073, "cells": 124, "mean_from_the_stack_with_no_layer": 0.216}, "r2SCAN": {"vacuum_step_hafnia_less_silica_eV": -2.303, "slab_gap_eV": 1.525, "highest_filled_state_shares": {"O": 0.94, "Si": 0.0, "Hf": 0.0, "V": 0.01, "Ga": 0.05}, "lowest_empty_state_shares": {"O": 0.24, "Si": 0.0, "Hf": 0.03, "V": 0.73, "Ga": 0.0}, "threshold_shift_V": 0.965, "largest_force_left_eV_per_angstrom": 0.084, "dopants": {"Ga": {"effective_coordination_number": 3.6, "oxygen_bond_angstrom": 1.829, "share_of_its_oxygens_on_Si": 0.23, "share_of_its_oxygens_on_Hf": 0.62}, "V": {"effective_coordination_number": 3.99, "oxygen_bond_angstrom": 1.734, "share_of_its_oxygens_on_Si": 0.29, "share_of_its_oxygens_on_Hf": 0.47}}, "Si_O_Si_bridges": 43, "oxygens_on_one_Si": 10, "O_O_bonds": 0}, "structure_from_the_learned_potentials": {"cell_angstrom": [10.5, 10.5, 30.0], "elements": "O Si O O O O Si O O O Si O O O Si O O Si O Si O Si O O O Si O Si Si O Si Si O O O O Si O O O O O Si O O O O O Si Si Si Si O O O O O O O O Si O O Si Si Si O O Si O Si O Hf O O O Hf Hf Hf O O O Hf Hf O O O Hf Hf O O Hf O O O O Hf O O Hf Hf Hf O O O O O O Hf O Hf O O O O O Hf O Hf Hf O Hf O Hf O O O O O O Hf O Hf O O O O O Hf Hf O O O O V O V O O O O Ga O Ga O O V O O O V Ga O O O Ga O O", "tags": "101011110110010110111010100010111101110000100001001010100100000101101100222222211122122112121111122112221122211121212121212121212211221212111211111111111111111111111111", "positions_angstrom": [[3.116, 5.438, 12.223], [9.276, 6.598, 9.043], [9.522, 8.6, 12.3], [2.996, 5.014, 5.326], [0.635, 9.421, 17.131], [7.306, 7.523, 11.148], [3.041, 8.331, 14.845], [9.789, 2.324, 13.204], [1.563, 6.036, 7.057], [10.17, 4.106, 11.405], [9.737, 2.585, 11.607], [9.256, 2.443, 7.611], [2.486, 1.594, 9.051], [0.079, 4.138, 15.149], [8.118, 1.306, 7.5], [5.806, 1.327, 11.235], [2.587, 7.945, 10.985], [5.619, 5.34, 8.597], [3.652, 10.429, 11.682], [3.654, 9.147, 10.665], [5.048, 8.328, 10.626], [3.418, 9.474, 7.58], [1.694, 3.501, 13.282], [8.483, 7.932, 8.525], [9.704, 0.708, 19.06], [4.455, 5.193, 6.029], [5.246, 6.572, 5.667], [1.819, 4.564, 6.394], [4.582, 1.147, 12.326], [4.248, 5.209, 7.687], [2.85, 3.818, 12.203], [1.462, 2.57, 9.853], [8.895, 5.595, 13.164], [4.702, 9.516, 17.024], [0.328, 7.123, 8.99], [5.405, 6.764, 12.672], [0.498, 2.847, 14.141], [2.396, 3.554, 10.693], [0.644, 3.569, 8.898], [4.739, 2.2, 7.743], [10.146, 8.079, 6.616], [4.772, 8.794, 7.005], [5.862, 7.702, 13.908], [6.522, 4.073, 8.078], [7.016, 1.912, 6.466], [3.622, 9.763, 9.183], [6.17, 6.789, 8.125], [7.892, 10.291, 11.017], [5.922, 2.996, 6.987], [5.887, 7.631, 6.752], [7.254, 1.2, 10.54], [8.675, 8.676, 7.099], [3.995, 2.684, 12.47], [8.685, 10.321, 7.148], [0.382, 1.751, 10.772], [0.257, 4.085, 6.291], [2.465, 3.141, 6.915], [7.028, 8.756, 13.534], [2.119, 8.528, 7.434], [7.323, 1.287, 8.914], [10.026, 3.853, 7.744], [3.101, 0.407, 6.847], [5.366, 3.873, 5.727], [2.233, 6.842, 12.156], [0.922, 7.451, 7.496], [5.78, 6.985, 11.102], [8.239, 2.36, 11.082], [9.201, 5.213, 8.145], [9.808, 5.615, 11.838], [5.528, 5.618, 10.211], [3.167, 1.871, 7.595], [7.318, 8.254, 6.262], [9.768, 2.423, 23.144], [8.413, 9.427, 24.605], [3.162, 5.923, 24.614], [8.412, 5.922, 24.606], [9.78, 5.922, 23.137], [7.111, 4.17, 24.243], [9.78, 9.424, 23.136], [6.489, 4.847, 20.111], [4.668, 8.588, 14.576], [4.181, 7.445, 18.983], [1.866, 7.672, 24.244], [7.118, 7.673, 24.236], [1.773, 9.496, 20.759], [8.354, 0.687, 22.654], [5.963, 2.425, 24.672], [0.23, 6.007, 19.338], [8.188, 7.86, 20.517], [3.104, 4.165, 22.663], [5.806, 2.909, 17.828], [1.858, 0.675, 24.251], [1.535, 4.278, 18.908], [4.29, 9.289, 20.935], [4.216, 5.939, 21.049], [4.702, 0.538, 19.218], [1.736, 0.586, 16.482], [0.71, 2.423, 24.674], [5.633, 4.17, 22.859], [2.854, 4.224, 20.568], [1.395, 4.31, 16.785], [4.528, 5.923, 23.142], [0.384, 4.17, 22.861], [5.972, 5.928, 24.664], [6.286, 6.664, 15.066], [9.57, 2.425, 21.039], [3.117, 7.675, 22.66], [5.632, 0.677, 22.86], [4.516, 2.424, 23.151], [10.323, 7.404, 14.968], [3.069, 0.591, 20.47], [1.487, 7.66, 19.084], [5.974, 9.421, 24.666], [7.152, 2.247, 20.243], [5.643, 7.674, 22.848], [2.612, 7.402, 16.072], [7.111, 0.676, 24.243], [7.17, 9.711, 19.926], [4.528, 9.425, 23.144], [0.428, 9.419, 19.205], [3.154, 2.426, 24.632], [2.888, 7.669, 20.563], [8.355, 4.164, 22.655], [0.402, 2.41, 19.25], [0.721, 5.926, 24.668], [1.83, 2.38, 20.651], [3.162, 9.426, 24.616], [1.629, 5.89, 20.861], [0.384, 0.677, 22.86], [3.103, 0.687, 22.665], [8.25, 4.028, 20.548], [1.826, 0.571, 18.762], [1.86, 4.17, 24.25], [8.405, 2.425, 24.623], [8.412, 5.848, 16.389], [0.395, 7.674, 22.851], [4.32, 2.522, 20.919], [8.368, 7.675, 22.65], [8.371, 0.664, 20.547], [5.459, 9.063, 18.857], [9.54, 9.443, 21.023], [0.72, 9.42, 24.667], [0.503, 6.028, 17.302], [9.501, 7.747, 19.049], [6.957, 6.672, 16.664], [4.094, 4.578, 19.006], [4.9, 0.11, 15.631], [6.97, 8.171, 17.409], [9.558, 4.105, 19.067], [3.233, 4.213, 16.2], [9.02, 6.127, 10.532], [0.823, 7.685, 16.412], [9.212, 5.946, 20.922], [4.395, 3.045, 16.817], [0.705, 6.392, 12.026], [6.301, 0.71, 16.011], [7.998, 8.861, 12.024], [5.904, 5.752, 17.676], [6.42, 7.325, 19.869], [3.696, 1.4, 16.348], [5.267, 5.819, 19.358], [9.523, 5.828, 14.843], [2.589, 9.853, 15.146], [0.877, 2.438, 17.29], [2.507, 7.683, 13.488], [5.496, 2.21, 19.457], [4.931, 0.682, 13.831], [0.985, 1.573, 14.959]]}, "structure_after_r2SCAN": {"cell_angstrom": [10.5, 10.5, 30.0], "elements": "O Si O O O O Si O O O Si O O O Si O O Si O Si O Si O O O Si O Si Si O Si Si O O O O Si O O O O O Si O O O O O Si Si Si Si O O O O O O O O Si O O Si Si Si O O Si O Si O Hf O O O Hf Hf Hf O O O Hf Hf O O O Hf Hf O O Hf O O O O Hf O O Hf Hf Hf O O O O O O Hf O Hf O O O O O Hf O Hf Hf O Hf O Hf O O O O O O Hf O Hf O O O O O Hf Hf O O O O V O V O O O O Ga O Ga O O V O O O V Ga O O O Ga O O", "tags": "101011110110010110111010100010111101110000100001001010100100000101101100222222211122122112121111122112221122211121212121212121212211221212111211111111111111111111111111", "positions_angstrom": [[3.278, 5.37, 12.236], [9.276, 6.598, 9.043], [9.69, 8.486, 12.18], [2.996, 5.014, 5.326], [1.006, 9.297, 17.232], [7.404, 7.508, 11.09], [3.289, 8.236, 14.849], [9.959, 2.251, 13.272], [1.563, 6.036, 7.057], [10.238, 4.068, 11.476], [9.829, 2.545, 11.675], [9.256, 2.443, 7.611], [2.486, 1.594, 9.051], [0.349, 4.058, 15.196], [8.118, 1.306, 7.5], [5.948, 1.182, 11.278], [2.722, 7.877, 10.989], [5.619, 5.34, 8.597], [3.748, 10.366, 11.7], [3.739, 9.117, 10.649], [5.153, 8.333, 10.588], [3.418, 9.474, 7.58], [1.867, 3.409, 13.271], [8.483, 7.932, 8.525], [10.126, 0.575, 19.148], [4.455, 5.193, 6.029], [5.246, 6.572, 5.667], [1.819, 4.564, 6.394], [4.695, 1.072, 12.328], [4.248, 5.209, 7.687], [2.985, 3.758, 12.163], [1.484, 2.583, 9.852], [9.081, 5.632, 13.218], [5.081, 9.438, 17.065], [0.328, 7.123, 8.99], [5.558, 6.769, 12.665], [0.71, 2.754, 14.172], [2.443, 3.568, 10.672], [0.644, 3.569, 8.898], [4.739, 2.2, 7.743], [10.146, 8.079, 6.616], [4.772, 8.794, 7.005], [6.102, 7.669, 13.891], [6.522, 4.073, 8.078], [7.016, 1.912, 6.466], [3.622, 9.763, 9.183], [6.17, 6.789, 8.125], [8.092, 10.239, 10.926], [5.922, 2.996, 6.987], [5.887, 7.631, 6.752], [7.372, 1.143, 10.537], [8.675, 8.676, 7.099], [4.127, 2.616, 12.373], [8.685, 10.321, 7.148], [0.454, 1.738, 10.799], [0.257, 4.085, 6.291], [2.465, 3.141, 6.915], [7.24, 8.736, 13.472], [2.119, 8.528, 7.434], [7.323, 1.287, 8.914], [10.026, 3.853, 7.744], [3.101, 0.407, 6.847], [5.366, 3.873, 5.727], [2.397, 6.773, 12.163], [0.922, 7.451, 7.496], [5.87, 6.988, 11.077], [8.332, 2.292, 11.152], [9.201, 5.213, 8.145], [9.939, 5.602, 11.851], [5.566, 5.618, 10.214], [3.167, 1.871, 7.595], [7.318, 8.254, 6.262], [10.206, 2.291, 23.217], [8.851, 9.295, 24.678], [3.6, 5.791, 24.688], [8.851, 5.791, 24.679], [10.219, 5.79, 23.211], [7.549, 4.039, 24.317], [10.218, 9.292, 23.209], [6.943, 4.713, 20.111], [4.912, 8.535, 14.589], [4.604, 7.332, 19.042], [2.304, 7.541, 24.318], [7.556, 7.542, 24.309], [2.218, 9.38, 20.831], [8.792, 0.555, 22.728], [6.401, 2.293, 24.746], [0.668, 5.878, 19.43], [8.609, 7.728, 20.58], [3.542, 4.034, 22.737], [6.164, 2.738, 17.84], [2.296, 0.543, 24.325], [1.958, 4.144, 18.976], [4.727, 9.163, 21.018], [4.673, 5.812, 21.11], [5.138, 0.416, 19.298], [2.034, 0.5, 16.517], [1.148, 2.291, 24.747], [6.071, 4.039, 22.933], [3.292, 4.1, 20.629], [1.694, 4.174, 16.83], [4.966, 5.792, 23.215], [0.823, 4.039, 22.934], [6.411, 5.796, 24.737], [6.603, 6.654, 15.048], [10.002, 2.29, 21.114], [3.555, 7.544, 22.733], [6.07, 0.545, 22.933], [4.954, 2.293, 23.224], [10.651, 7.326, 15.058], [3.503, 0.473, 20.532], [1.915, 7.532, 19.177], [6.412, 9.29, 24.739], [7.588, 2.116, 20.275], [6.081, 7.543, 22.921], [2.942, 7.281, 16.083], [7.549, 0.544, 24.316], [7.605, 9.574, 19.967], [4.966, 9.293, 23.217], [0.853, 9.295, 19.292], [3.592, 2.294, 24.706], [3.337, 7.545, 20.631], [8.793, 4.032, 22.729], [0.833, 2.276, 19.346], [1.159, 5.795, 24.742], [2.276, 2.257, 20.741], [3.6, 9.294, 24.689], [2.074, 5.758, 20.947], [0.822, 0.546, 22.934], [3.541, 0.555, 22.738], [8.678, 3.9, 20.616], [2.23, 0.476, 18.838], [2.298, 4.038, 24.324], [8.843, 2.293, 24.697], [8.725, 5.78, 16.403], [0.833, 7.542, 22.924], [4.771, 2.399, 20.994], [8.806, 7.544, 22.724], [8.789, 0.526, 20.613], [5.882, 8.943, 18.872], [9.967, 9.313, 21.102], [1.158, 9.289, 24.74], [0.866, 5.91, 17.389], [9.923, 7.619, 19.13], [7.28, 6.6, 16.648], [4.527, 4.427, 19.068], [5.176, 0.01, 15.625], [7.345, 8.074, 17.441], [9.984, 3.974, 19.149], [3.53, 4.072, 16.279], [9.132, 6.089, 10.546], [1.171, 7.566, 16.497], [9.649, 5.816, 21.003], [4.707, 2.92, 16.9], [0.868, 6.323, 12.041], [6.608, 0.605, 15.874], [8.173, 8.818, 11.94], [6.256, 5.658, 17.689], [6.854, 7.188, 19.904], [3.987, 1.281, 16.421], [5.7, 5.697, 19.388], [9.84, 5.768, 14.846], [2.826, 9.743, 15.192], [1.193, 2.318, 17.366], [2.727, 7.605, 13.497], [5.92, 2.11, 19.507], [5.017, 0.645, 13.852], [1.25, 1.51, 15.013]]}, "run_times": ["melt and quench of 2 cells with the learned potential PET-MAD, 64 runs (168 atoms): 2,579 to 6,578 s each on 4 vCPUs (AMD EPYC, Intel Xeon).", "r²SCAN relaxation, 128 runs (168 atoms): 126 to 1,663 s each on 16 vCPUs (AMD EPYC, Intel Xeon).", "HSE06 single point, 4 runs (168 atoms): 616 to 1,709 s each on 16 vCPUs (AMD EPYC, Intel Xeon)."]}